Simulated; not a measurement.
{"formula": "Y3Se2S2", "space_group": "C2/m", "property": "orbital make-up of the electronic states", "method": {"name": "r²SCAN+rVV10, with Löwdin's projections of the states", "program": "our DFT code", "known_error": "In our tests on 61 crystals, our DFT code and VASP agreed within 0.05 eV on a centre and 1 point on a share nine times in ten, but another choice of orbitals often changes a share by 10 to 60% of itself, and typically moves a centre by 0.1 eV, or by 0.3 for an early metal's d and 0.7 for a metal's p."}, "notes": ["Our DFT code projects the states on free atoms' orbitals, made orthogonal by Löwdin's method, and our own script averages over energy, so counts and shares are approximate.", "A shell's centre is the mean energy of the middle 80% of its filled states, over all its element's atoms, and its marks are the means around their 10% and 90% points. Its count includes its share of the bonds, so a formally empty shell has one too.", "Energies are from the Fermi level, and states are counted down to −17 eV. A shell may have gaps between its marks, so its centre is a mean and needn't be a level. Weight in a distant band can pull a mark far out, and the centre too.", "Densities of states are of both spins, and are converged to about 5%, except beside narrow peaks and in dips. Those at the Fermi level are averaged over about 0.1 eV, so beside a steep edge they take in its tail.", "The rest of the states lies in shells that aren't named, such as most elements' outer s, or in no orbital, as between the atoms. Most metals' empty p shells aren't projected on, so their neighbours' counts and shares take in part of that weight.", "The d shell of Y is wide enough to take in part of the neighbours' states, so its weight in the filled states and at the Fermi level can be too high.", "These states are calculated without spin–orbit coupling, which would split Se 4p."], "structure": {"cell": {"a": 12.977, "b": 3.947, "c": 6.973, "beta": 99.54}, "sites": [["Y", "2a", 0, 0, 0], ["Y", "4i", 0.2428, 0, 0.7471], ["Se", "4i", 0.1229, 0, 0.3728], ["S", "4i", 0.3723, 0, 0.1093]], "relaxed_in": "r²SCAN+rVV10", "starting_structure": "a calculated one from the Alexandria database"}, "values": {"filled_shells": {"Y 4d": {"electrons_per_atom": 1.9, "centre_eV": null, "lower_mark_eV": null, "upper_mark_eV": -0.9}, "Se 4p": {"electrons_per_atom": 4.6, "centre_eV": -3.71, "lower_mark_eV": -5.1, "upper_mark_eV": -2.8}, "S 3p": {"electrons_per_atom": 4.7, "centre_eV": -4.86, "lower_mark_eV": -5.9, "upper_mark_eV": -3.5}}, "states_at_the_fermi_level_per_eV_per_atom": 0.25, "mean_states_per_eV_per_atom_in_ranges_from_the_fermi_level": {"−1.5 to 0 eV": 0.095, "−0.3 to 0 eV": 0.23, "0 to 0.3 eV": 0.26, "0 to 1.5 eV": 0.45}, "shares_at_the_fermi_level_percent": {"Y 4d": 84, "Se 4p": 6, "S 3p": 5, "the rest": 6}, "states_at_the_fermi_level_per_eV_per_atom_of_its_element": {"Y 4d": 0.48, "Se 4p": 0.049, "S 3p": 0.041}}, "ground_state": {"method": "r²SCAN+rVV10", "program": "our DFT code", "energy_above_hull_meV_per_atom": 2, "magnetic_order": "none"}, "notes_on_the_results": {"notes": ["Part of Y 4d lies far down, among the s bands, which pull its lower mark down to −12.2 eV, and can pull its centre too, which comes out at −4.71 eV, so neither is given as a value.", "Within 1.5 eV of the Fermi level the density of states, per eV and atom and averaged over about 0.1 eV, is highest (0.65) at the upper end of that range. Unaveraged, it is under 0.002, as in a gap or a very light band, from about −2.23 to −1.13 eV."]}, "run_times": {"this_property": ["Our DFT code, r²SCAN+rVV10 single point with density of states (7 atoms, 500 k-points, 2,890-point k-mesh for the density of states): 39 s on 16 vCPUs (AMD EPYC)."]}}